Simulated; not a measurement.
{"formula": "HgAsP", "space_group": "P1", "property": "band gap", "method": {"name": "HSE06, without phonons or spin–orbit coupling, but for the values that name the coupling", "program": "dft", "known_error": "In our tests on 27 semiconductors to which it gave under 1 eV, HSE06 missed the measured gap by 0.2 eV on average."}, "notes": ["HSE06's band edges were sought on its k-mesh, at points where the ground state's bands lie at or near their edges, and where its own levels pointed to a narrower gap. So a place that symmetry doesn't fix is usually taken from those bands, and is only rough.", "The change that spin–orbit coupling makes to the gap is from HSE06 made self-consistent with it.", "In our tests on 16 gaps under 4 eV, HSE06 with the coupling was 0.2 eV narrower than measured on average, and it can be 1 eV narrower in an ionic crystal.", "Coordinates of k are in the reciprocal axes of the conventional cell."], "structure": {"cell": {"a": 4.883, "b": 5.065, "c": 6.478, "alpha": 73.37, "beta": 75.66, "gamma": 72.63}, "sites": [["Hg", "1a", 0, 0, 0], ["Hg", "1a", 0.4805, 0.4806, 0.0068], ["As", "1a", 0.6725, 0.7493, 0.3353], ["As", "1a", 0.6965, 0.9889, 0.6137], ["P", "1a", 0.0011, 0.3004, 0.4091], ["P", "1a", 0.2326, 0.3051, 0.6615]], "relaxed_in": "r²SCAN", "starting_structure": "a calculated one from the Alexandria database"}, "values": {"band_gap_eV": 0.48, "gap_type": "indirect", "valence_top_at": "near k = (0.42, 0.42, 0.23)", "conduction_bottom_at": "zone-boundary point k = (0.5, 0.5, 0.5)", "least_direct_gap_eV": 0.64, "least_direct_gap_at": "near k = (0.41, 0.41, 0.51)", "band_gap_with_spin_orbit_eV": 0.39, "least_direct_gap_with_spin_orbit_eV": 0.53}, "ground_state": {"method": "r²SCAN", "program": "dft", "energy_above_hull_meV_per_atom": 83, "band_gap_eV": 0.34, "band_gap_with_spin_orbit_eV": 0.26, "magnetic_order": "none"}, "notes_on_the_results": {"notes": ["At their nearest, the two edges' k-points lie 0.26 Å⁻¹ apart.", "The coupling changes the ground state's gap by at most a third, and on average narrows its direct gaps by under a third of the least one, so the bands are taken not to be inverted by it."]}, "run_times": {"this_property": ["HSE06 single point with band energies, 3 runs (6 atoms): from 19 s (60 k-points, bands at 12 k-points) to 31 s (120 k-points, bands at 9 k-points) on 16 vCPUs (AMD EPYC), summing to 73 s.", "HSE06+SOC single point with band energies, 5 runs (6 atoms, 80 k-points): from 2.7 min (bands at 4 k-points) to 4.1 min (bands at 15 k-points) on 16 vCPUs (AMD EPYC), summing to 17 min.", "Together these used 4.8 vCPU-hours."]}}